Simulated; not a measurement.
{"formula": "Ba3In2(PO4)4", "space_group": "P2_1/c", "property": "electric field gradients and quadrupole couplings", "method": {"name": "r²SCAN", "program": "dft", "known_error": "In our tests on 74 crystals, 83 quadrupole couplings of various elements lay typically 10% from the measured ones, and within 25% four times in five, though small ones can be far off."}, "notes": ["The gradients are for atoms at rest. Vzz is the tensor's principal value of largest size. A coupling is the size of eQVzz/h, for the isotope's tabulated quadrupole moment Q (Stone, IAEA, INDC(NDS)-0833, 2021). A site's number counts its element's sites in the structure's order.", "Spin–orbit coupling is left out, which can move the gradients at and beside In. In our tests it moved some heavy elements' by next to nothing, and Bi's in Bi₂Se₃ by over half.", "The remaining notes are on the crystal's structure and ground state.", "The gap in r²SCAN is typically 20 to 30% too narrow, by our tests."], "caution": "Some of these results are doubtful; see the notes after them.", "structure": {"cell": {"a": 8.781, "b": 9.673, "c": 9.177, "beta": 114.71}, "sites": [["Ba", "2a", 0, 0, 0], ["Ba", "4e", 0.2705, 0.1823, 0.4373], ["In", "4e", 0.2593, 0.6292, 0.2601], ["P", "4e", 0.0432, 0.6308, 0.8623], ["P", "4e", 0.4157, 0.5855, 0.679], ["O", "4e", 0.0356, -0.0085, 0.7193], ["O", "4e", 0.0849, 0.7039, 0.733], ["O", "4e", 0.081, 0.221, 0.6046], ["O", "4e", 0.2019, 0.5918, 0.0118], ["O", "4e", 0.2942, 0.623, 0.5063], ["O", "4e", 0.341, 0.0366, 0.232], ["O", "4e", 0.4068, 0.0554, 0.8098], ["O", "4e", 0.4396, 0.7131, 0.7908]], "relaxed_in": "r²SCAN", "starting_structure": "a calculated one from the Materials Project"}, "values": {"sites": {"Ba1": {"Vzz_1e21_V_per_m2": 11.7, "asymmetry": 0.21, "isotope": "137Ba", "quadrupole_coupling_size_MHz": 66.8, "highest_NQR_line_MHz": 33.6}, "Ba2": {"Vzz_1e21_V_per_m2": 11.1, "asymmetry": 0.83, "isotope": "137Ba", "quadrupole_coupling_size_MHz": 63.5, "highest_NQR_line_MHz": 35.2}, "In": {"Vzz_1e21_V_per_m2": -2.7, "asymmetry": 0.75, "Vzz_axis": "at 49° to its shortest bond (to O)", "isotope": "115In", "quadrupole_coupling_size_MHz": 50.4, "highest_NQR_line_MHz": 8.01}, "P1": {"Vzz_1e21_V_per_m2": -1.61, "asymmetry": 0.88}, "P2": {"Vzz_1e21_V_per_m2": -1.44, "asymmetry": 0.52}, "O1": {"Vzz_1e21_V_per_m2": 8.78, "asymmetry": 0.37, "isotope": "17O", "quadrupole_coupling_size_MHz": 5.44, "highest_NQR_line_MHz": 1.59}, "O2": {"Vzz_1e21_V_per_m2": 8.93, "asymmetry": 0.46, "isotope": "17O", "quadrupole_coupling_size_MHz": 5.53, "highest_NQR_line_MHz": 1.6}, "O3": {"Vzz_1e21_V_per_m2": 8.07, "asymmetry": 0.01, "isotope": "17O", "quadrupole_coupling_size_MHz": 4.99, "highest_NQR_line_MHz": 1.5}, "O4": {"Vzz_1e21_V_per_m2": 9.26, "asymmetry": 0.59, "isotope": "17O", "quadrupole_coupling_size_MHz": 5.73, "highest_NQR_line_MHz": 1.62}, "O5": {"Vzz_1e21_V_per_m2": 9.96, "asymmetry": 0.34, "isotope": "17O", "quadrupole_coupling_size_MHz": 6.17, "highest_NQR_line_MHz": 1.81}, "O6": {"Vzz_1e21_V_per_m2": 8.03, "asymmetry": 0.07, "isotope": "17O", "quadrupole_coupling_size_MHz": 4.97, "highest_NQR_line_MHz": 1.49}, "O7": {"Vzz_1e21_V_per_m2": 9.12, "asymmetry": 0.46, "isotope": "17O", "quadrupole_coupling_size_MHz": 5.64, "highest_NQR_line_MHz": 1.63}, "O8": {"Vzz_1e21_V_per_m2": 9.72, "asymmetry": 0.56, "isotope": "17O", "quadrupole_coupling_size_MHz": 6.01, "highest_NQR_line_MHz": 1.71}}}, "ground_state": {"method": "r²SCAN", "program": "dft", "energy_above_hull_meV_per_atom": 0, "magnetic_order": "none"}, "notes_on_the_results": {"notes": ["By Löwdin's projections, In's p orbital along the axis of Vzz holds 0.39 electrons, and the two across it 0.37 each on average. These counts move charge from anions to cations, so they compare only between sites with like neighbours, and to about 0.03 electron. In our tests an imbalance of under 0.2 electron followed the gradient poorly.", "Where the asymmetry is near 1, Vzz's sign and axis say little."]}, "run_times": {"this_property": ["r²SCAN single point with electric field gradients (50 atoms, 60 k-points): 17 s on 16 vCPUs (AMD EPYC).", "r²SCAN single point (50 atoms, 60 k-points): 51 s on 16 vCPUs (AMD EPYC).", "Together these used 18 vCPU-minutes."]}}